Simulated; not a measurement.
{"title": "The residual resistivity of CoAl (CsCl type) with Co on sites of Al, 11.8 for each 100 of all its sites, which is 24% of its Al sites", "composition, at.%": {"Co": 61.8, "Al": 38.2}, "the perfect crystal": "CoAl (CsCl type), Pm-3m (221)", "series": ["The residual resistivity of CoAl (CsCl type) with Co on sites of Al", "The residual resistivity of CoAl (CsCl type) with defects, about 12 for each 100 of all the crystal's sites", "The residual resistivity of aluminides with the other element on sites of Al, about 12 for each 100 of all the crystal's sites"], "method": "The Kubo–Greenwood formula, summed by our own script on the levels and velocities of plane-wave PAW DFT in VASP 6.6.1, in PBEsol, r²SCAN and LDA, all on structures that PBEsol relaxed at 400 eV on 2×2×2 k-points. Each method has one self-consistent run on each cell, on 8 other inequivalent k-points, at 400 eV, with a Gaussian smearing of 0.1 eV and the PBE PAW datasets Al and Co. The moments are collinear and began parallel, but were free to turn over, and no other magnetic order was tried. Each spin's resistivity is fitted alone, and the two are combined in parallel, as if no spin flipped. PBEsol comes first, since r²SCAN tends to overestimate metals' moments. The perfect crystal was run without spin, though r²SCAN gives it moments in some of our other runs. A periodic cell conducts perfectly by itself, so each one's conductivity, as a mean over directions, was summed with an added scattering rate η of 0.1 to 0.5 eV (a Lorentzian's half width), and fitted to 1/(ρ + aη) + cη. The result is the cells' mean ρ, and the extrapolation is our own. The atoms are at rest, so it leaves out phonons, as well as grain boundaries, surfaces, spin–orbit coupling and localisation beyond the cell.", "structures found by": "Three supercells of different shapes each had 106 Co and 106 Al sites. In each, 25 random Al atoms were replaced by Co. Each cell was shaken and relaxed on the learned potential PET-MAD, and PBEsol then relaxed its atoms and its cell. The disorder is frozen in, and wasn't annealed. We didn't calculate whether the crystal would hold so much, or would hold it in this form, so a real film may instead have other defects, clusters or a second phase.", "our tests": "We compared about 680 of our results with about 3 defects for each 100 sites, in PBEsol, with the dilute limit by another method and program, which they needn't match exactly. In hosts with ample carriers, about 530 defects with no spin gave a median of 0.99 times that limit, with four fifths between 0.78 and 1.22 times, and all between 0.3 and 2.5. Another 70 weak scatterers, whose limit is under 5 µΩ·cm, gave 0.8 to 2.3 times, and 34 that were run with spin 0.2 to 1.9. In semimetals and other hosts with few carriers, 46 gave 0.1 to 3.3 times. That leaves out the cases that we call unresolved and ten whose guests lay in another place, and no larger amount was compared. The functionals share these errors, so their spread is no bound on them.", "lab check": "This method narrowly passed its lab check on crystals. r²SCAN (or PBEsol, for three with moments) was off by a factor of 1.32 on average, where our limit for passing is 1.35, against the measured residual resistivities of 21 crystals with 2 to 26% of vacancies or solutes. It gave 0.6 to 1.3 times the measured value, but 3.5 times for one nitride whose perfect crystal is unstable. It put in the right order all ten pairs that differ only in amount, and whose measured values differ by over 20%. None had interstitials or exchanged atoms, and none was of NiAl, TiN, Ru, Mo, Rh or Ir.", "doubts": ["Some of these results are doubtful; see the notes after them."], "results": {"PBEsol": {"the residual resistivity, in µΩ·cm": 80.6, "the same from each cell alone, µΩ·cm": [81.4, 94.7, 65.6], "the same from η of 0.2 to 0.6 eV, µΩ·cm": 88.0, "the same for each spin alone, along the starting moments and against them, as a mean over the cells with spin, µΩ·cm": [90, 820], "the same for the perfect crystal, which should give zero, µΩ·cm": 3.5, "states at the Fermi level, per eV and atom": 0.9, "the perfect crystal's states there": 0.36, "mean and largest size of an atom's moment, μB": [0.46, 1.77], "each cell's net moment and the sum of its atoms' moments' sizes, μB": [[96.8, 98.9], [94.2, 96.4], [97.9, 100.2]]}, "r²SCAN": {"the residual resistivity, in µΩ·cm": 49.6, "the same from each cell alone, µΩ·cm": [57.1, 54.8, 36.8], "the same from η of 0.2 to 0.6 eV, µΩ·cm": 52.3, "the same for each spin alone, along the starting moments and against them, as a mean over the cells with spin, µΩ·cm": [51, 2000], "the same for the perfect crystal, which should give zero, µΩ·cm": 3.5, "states at the Fermi level, per eV and atom": 0.41, "mean and largest size of an atom's moment, μB": [0.72, 2.17], "each cell's net moment and the sum of its atoms' moments' sizes, μB": [[146.0, 151.8], [143.9, 148.6], [150.8, 155.0]]}, "LDA": {"the residual resistivity, in µΩ·cm": 104, "the same from each cell alone, µΩ·cm": [99.8, 115, 96.3], "the same from η of 0.2 to 0.6 eV, µΩ·cm": 118, "the same for each spin alone, along the starting moments and against them, as a mean over the cells with spin, µΩ·cm": [130, 570], "the same for the perfect crystal, which should give zero, µΩ·cm": 3.2, "states at the Fermi level, per eV and atom": 0.99, "the perfect crystal's states there": 0.37, "mean and largest size of an atom's moment, μB": [0.39, 1.68], "each cell's net moment and the sum of its atoms' moments' sizes, μB": [[82.3, 83.9], [80.4, 82.0], [82.6, 84.3]]}}, "the methods' range, as % of their mean": 70, "the resistivity over the number of defects for each 100 of all the sites, µΩ·cm": {"PBEsol": 6.8, "r²SCAN": 4.2, "LDA": 8.8}, "the relaxed cells, in PBEsol": {"density, g/cm³": 7.01, "the perfect crystal's density, g/cm³": 6.36, "swelling over the perfect crystal with as many sites, % by volume (unsure by 0.5 points or more)": -1.4, "the largest principal strain of any cell against the perfect crystal, at equal volumes, % (unsure by up to 2 points)": 0.3, "rms move of the atoms from their sites, Å": 0.04, "shortest and typical distance from an atom of the first element to the nearest of the second, Å": {"Al–Al": [2.77, 2.8], "Al–Co": [2.38, 2.41], "Co–Co": [2.35, 2.41]}}, "the first cell": {"vectors, Å": [[0.007, -11.2, 5.605], [2.818, -5.608, -11.222], [14.064, 2.793, 2.805]], "atoms, Å": [["Al", 4.22, -9.79, -6.98], ["Al", 4.23, -15.43, -4.24], ["Al", 4.21, -12.6, -4.21], ["Al", 4.21, -9.83, -1.44], ["Al", 4.22, -9.81, 1.4], ["Al", 4.25, -9.84, 4.2], ["Al", 4.22, -7.01, -4.21], ["Al", 4.21, -6.99, -1.39], ["Al", 4.23, -7.0, 1.4], ["Al", 4.23, -7.0, 4.21], ["Al", 4.22, -4.17, -7.03], ["Al", 4.23, -4.2, 1.39], ["Al", 7.07, -9.81, -7.01], ["Al", 4.25, -12.61, 1.4], ["Al", 4.24, -1.41, 1.39], ["Al", 7.04, -15.42, -4.22], ["Al", 7.06, -12.61, -4.23], ["Al", 7.01, -12.61, -1.42], ["Al", 7.01, -9.79, -4.21], ["Al", 7.04, -9.8, -1.43], ["Al", 7.03, -9.83, 1.41], ["Al", 7.02, -7.01, -6.99], ["Al", 7.03, -7.01, -1.42], ["Al", 7.03, -7.0, 1.39], ["Al", 7.05, -7.0, 4.23], ["Al", 7.04, -4.21, -7.01], ["Al", 7.02, -4.21, -1.42], ["Al", 7.04, -4.19, 1.43], ["Al", 7.03, -1.38, -1.39], ["Al", 9.85, -7.04, -7.02], ["Al", 7.03, 1.38, 1.38], ["Al", 9.85, -12.6, -1.42], ["Al", 9.86, -9.82, -4.21], ["Al", 9.84, -9.83, 1.37], ["Al", 9.83, -9.81, 4.21], ["Al", 9.83, -7.0, -4.21], ["Al", 9.85, -7.03, -1.41], ["Al", 9.85, -7.01, 1.4], ["Al", 9.87, -7.01, 4.21], ["Al", 12.66, -12.61, -4.21], ["Al", 9.85, -4.21, -7.02], ["Al", 9.82, -4.18, -4.21], ["Al", 9.85, -4.2, -1.4], ["Al", 9.86, -4.2, 1.41], ["Al", 9.84, -4.2, 4.22], ["Al", 9.83, -1.42, -1.43], ["Al", 9.84, -1.41, 1.41], ["Al", 12.67, -7.01, -6.99], ["Al", 9.87, 1.38, 1.42], ["Al", 12.68, -12.63, -1.41], ["Al", 12.67, -9.82, -1.42], ["Al", 12.67, -9.82, 1.39], ["Al", 12.65, -9.83, 4.21], ["Al", 12.67, -7.01, -4.19], ["Al", 12.66, -6.99, -1.4], ["Al", 12.67, -7.0, 1.39], ["Al", 12.67, -7.01, 4.21], ["Al", 12.67, -7.03, 7.01], ["Al", 12.65, -4.2, -7.0], ["Al", 12.65, -4.2, -4.21], ["Al", 12.67, -4.19, -1.41], ["Al", 12.67, -4.16, 1.4], ["Al", 12.67, -4.17, 4.23], ["Al", 12.64, -1.4, -4.23], ["Al", 12.66, -1.4, -1.4], ["Al", 15.48, -4.24, -7.02], ["Al", 15.49, -12.62, -1.39], ["Al", 15.51, -9.84, 1.38], ["Al", 1.4, -12.62, 1.38], ["Al", 15.49, -7.0, -1.41], ["Al", 1.4, -9.8, -1.41], ["Al", 1.4, -9.81, 1.41], ["Al", 1.41, -9.82, 4.2], ["Al", 15.5, -4.18, -4.17], ["Al", 1.41, -6.98, -1.43], ["Al", 1.42, -6.99, 1.39], ["Al", 4.22, -12.62, -7.02], ["Al", 1.41, -4.2, -1.42], ["Al", 1.41, -4.2, 1.42], ["Al", 1.4, -1.42, -1.4], ["Al", 4.24, -7.01, -9.79], ["Co", 2.82, -11.21, -8.38], ["Co", 14.05, 2.75, 2.79], ["Co", 2.8, -14.0, -5.63], ["Co", 2.81, -14.0, -2.82], ["Co", 4.21, -12.62, -1.41], ["Co", 2.8, -11.2, -5.62], ["Co", 4.2, -9.79, -4.23], ["Co", 2.81, -11.22, -2.83], ["Co", 2.82, -11.21, -0.01], ["Co", 2.83, -11.24, 2.81], ["Co", 2.81, -8.41, -8.39], ["Co", 4.2, -7.02, -6.98], ["Co", 2.8, -8.4, -5.6], ["Co", 2.8, -8.38, -2.83], ["Co", 2.81, -8.4, 0.0], ["Co", 2.82, -8.41, 2.8], ["Co", 2.83, -5.61, -8.39], ["Co", 2.89, -5.56, -5.6], ["Co", 4.3, -4.19, -4.15], ["Co", 2.85, -5.56, -2.83], ["Co", 4.25, -4.09, -1.49], ["Co", 2.84, -5.57, -0.03], ["Co", 2.82, -5.6, 2.81], ["Co", 2.85, -2.83, -5.58], ["Co", 2.79, -2.83, -2.86], ["Co", 4.24, -1.53, -1.46], ["Co", 2.83, -2.81, -0.02], ["Co", 2.83, -0.04, -0.02], ["Co", 5.64, -14.02, -5.63], ["Co", 5.63, -14.01, -2.83], ["Co", 5.63, -11.21, -5.61], ["Co", 5.6, -11.22, -2.83], ["Co", 5.63, -11.23, -0.02], ["Co", 5.65, -11.24, 2.8], ["Co", 7.03, -9.83, 4.22], ["Co", 5.64, -8.4, -8.39], ["Co", 5.62, -8.39, -5.59], ["Co", 7.0, -6.93, -4.21], ["Co", 5.61, -8.4, -2.83], ["Co", 5.62, -8.41, -0.01], ["Co", 5.65, -8.41, 2.81], ["Co", 5.65, -8.41, 5.6], ["Co", 9.86, -12.59, -4.22], ["Co", 5.62, -5.62, -8.4], ["Co", 5.59, -5.6, -5.63], ["Co", 6.98, -4.29, -4.23], ["Co", 5.61, -5.61, -2.79], ["Co", 5.62, -5.58, -0.02], ["Co", 5.65, -5.59, 2.82], ["Co", 9.86, -9.8, -6.98], ["Co", 5.64, -2.79, -5.59], ["Co", 7.13, -12.59, 1.37], ["Co", 5.72, -2.78, -2.87], ["Co", 5.64, -2.8, 0.0], ["Co", 7.03, -1.41, 1.4], ["Co", 5.65, -2.8, 2.82], ["Co", 5.63, -0.04, -0.01], ["Co", 8.46, -14.0, -2.83], ["Co", 8.46, -11.2, -5.61], ["Co", 8.45, -11.21, -2.83], ["Co", 9.85, -9.82, -1.45], ["Co", 8.45, -11.19, -0.05], ["Co", 8.43, -11.2, 2.81], ["Co", 8.44, -8.4, -5.59], ["Co", 8.43, -8.4, -2.82], ["Co", 8.44, -8.42, -0.01], ["Co", 8.43, -8.41, 2.81], ["Co", 8.43, -8.41, 5.61], ["Co", 8.45, -5.63, -8.42], ["Co", 8.43, -5.61, -5.6], ["Co", 8.43, -5.6, -2.82], ["Co", 8.45, -5.6, 0.0], ["Co", 8.44, -5.6, 2.82], ["Co", 8.4, -2.82, -5.61], ["Co", 9.73, -1.4, -4.22], ["Co", 8.4, -2.82, -2.83], ["Co", 8.43, -2.8, 0.01], ["Co", 8.43, -2.8, 2.81], ["Co", 8.42, -0.02, 0.02], ["Co", 11.25, -14.01, -2.82], ["Co", 11.27, -11.19, -5.59], ["Co", 12.73, -9.8, -4.19], ["Co", 11.26, -11.2, -2.83], ["Co", 11.23, -11.22, -0.02], ["Co", 11.22, -11.22, 2.78], ["Co", 11.27, -8.42, -5.59], ["Co", 11.26, -8.43, -2.81], ["Co", 11.25, -8.42, -0.02], ["Co", 11.26, -8.42, 2.79], ["Co", 11.28, -8.44, 5.63], ["Co", 11.24, -5.62, -8.42], ["Co", 11.25, -5.61, -5.6], ["Co", 11.25, -5.6, -2.81], ["Co", 11.25, -5.6, 0.0], ["Co", 11.27, -5.6, 2.81], ["Co", 11.28, -5.59, 5.63], ["Co", 15.44, -9.77, -4.16], ["Co", 11.22, -2.79, -5.6], ["Co", 11.22, -2.79, -2.83], ["Co", 11.26, -2.78, 0.01], ["Co", 12.67, -1.32, 1.43], ["Co", 11.28, -2.76, 2.81], ["Co", 12.67, -1.4, 4.27], ["Co", 11.24, -0.03, 0.0], ["Co", 12.68, 1.25, 1.41], ["Co", 11.26, -0.03, 2.84], ["Co", 14.1, -14.04, -2.82], ["Co", 14.1, -11.21, -2.82], ["Co", 15.48, -9.81, -1.47], ["Co", 14.11, -11.22, -0.01], ["Co", 14.08, -11.23, 2.79], ["Co", 14.08, -8.41, -5.59], ["Co", 15.48, -7.04, -4.24], ["Co", 14.08, -8.4, -2.81], ["Co", 14.08, -8.42, -0.02], ["Co", 14.06, -8.42, 2.79], ["Co", 14.05, -8.45, 5.62], ["Co", 14.08, -5.61, -5.58], ["Co", 14.1, -5.59, -2.81], ["Co", 15.5, -4.09, -1.43], ["Co", 14.08, -5.57, -0.02], ["Co", 14.07, -5.6, 2.8], ["Co", 14.05, -5.59, 5.63], ["Co", 14.09, -2.8, -5.58], ["Co", 15.51, -1.42, -4.13], ["Co", 14.04, -2.79, -2.82], ["Co", 1.43, -4.27, -4.29], ["Co", 14.07, -2.77, -0.02], ["Co", 14.06, -2.77, 2.81], ["Co", 14.08, -0.04, -0.03], ["Co", 14.07, -0.04, 2.84]]}, "notes_on_the_results": {"doubts": ["Its moments began parallel, and its electrons' spins never flip. Unaligned moments or spin–orbit coupling could raise the value, perhaps severalfold, as in PBEsol one spin conducts 9 times as well as the other. r²SCAN tends to overestimate metals' moments.", "The methods differ by over 30%."]}, "run_times": ["relaxations with the learned potential PET-MAD, and not DFT, 4 runs (212 atoms): 28 to 63 s each on 4 vCPUs (AMD EPYC).", "PBEsol test for moments, in VASP, 4 runs (212 atoms): 1,683 to 7,152 s each on 32 vCPUs (AMD EPYC).", "PBEsol relaxation, in VASP, 4 runs (212 atoms): 513 to 9,913 s each on 32 vCPUs (AMD EPYC, Intel Xeon).", "r²SCAN single point with optical matrix elements, in VASP, 6 runs (212 atoms): 1,456 to 8,598 s each on 32 vCPUs (AMD EPYC, Intel Xeon).", "PBEsol single point with optical matrix elements, in VASP, 6 runs (212 atoms): 1,378 to 15,068 s each on 32 vCPUs (AMD EPYC, Intel Xeon).", "LDA single point with optical matrix elements, in VASP, 6 runs (212 atoms): 1,866 to 22,187 s each on 32 vCPUs (AMD EPYC, Intel Xeon)."]}